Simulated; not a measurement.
{"formula": "RbNa2AsO4", "space_group": "I-42m", "property": "electric field gradients and quadrupole couplings", "method": {"name": "r²SCAN", "program": "dft", "known_error": "In our tests on 74 crystals, 83 quadrupole couplings of various elements lay typically 10% from the measured ones, and within 25% four times in five, though small ones can be far off."}, "notes": ["The gradients are for atoms at rest. Vzz is the tensor's principal value of largest size. A coupling is the size of eQVzz/h, for the isotope's tabulated quadrupole moment Q (Stone, IAEA, INDC(NDS)-0833, 2021).", "The remaining notes are on the crystal's structure and ground state.", "The gap in r²SCAN is typically 20 to 30% too narrow, by our tests."], "structure": {"cell": {"a": 5.785, "c": 7.456}, "sites": [["Rb", "2a", 0, 0, 0], ["Na", "4d", 0, 0.5, 0.25], ["As", "2b", 0, 0, 0.5], ["O", "8i", 0.1705, 0.1705, 0.3698]], "relaxed_in": "r²SCAN", "starting_structure": "a calculated one, made by putting other elements into a structure from the Materials Project or the Crystallography Open Database and relaxing it with the learned potential PET-OMat"}, "values": {"sites": {"Rb": {"Vzz_1e21_V_per_m2": -1.14, "asymmetry": 0.0, "isotope": "87Rb", "quadrupole_coupling_size_MHz": 3.66, "highest_NQR_line_MHz": 1.83}, "Na": {"Vzz_1e21_V_per_m2": 1.69, "asymmetry": 0.0, "isotope": "23Na", "quadrupole_coupling_size_MHz": 4.25, "highest_NQR_line_MHz": 2.12}, "As": {"Vzz_1e21_V_per_m2": -0.041, "asymmetry": 0.0, "Vzz_axis": "along c", "isotope": "75As", "quadrupole_coupling_size_MHz": 0.307, "highest_NQR_line_MHz": 0.154}, "O": {"Vzz_1e21_V_per_m2": 12.1, "asymmetry": 0.04, "isotope": "17O", "quadrupole_coupling_size_MHz": 7.5, "highest_NQR_line_MHz": 2.25}}}, "ground_state": {"method": "r²SCAN", "program": "dft", "energy_above_hull_meV_per_atom": 1, "magnetic_order": "none"}, "notes_on_the_results": {"notes": ["By Löwdin's projections, As's p orbital along the axis of Vzz holds 0.70 electrons, and the two across it 0.69 each on average. These counts move charge from anions to cations, so they compare only between sites with like neighbours, and to about 0.03 electron. In our tests an imbalance of under 0.2 electron followed the gradient poorly."]}, "run_times": {"this_property": ["r²SCAN single point with electric field gradients (8 atoms, 7×7×7 k-mesh): 12 s on 4 vCPUs (Intel Xeon).", "r²SCAN single point (8 atoms, 7×7×7 k-mesh): 16 s on 4 vCPUs (Intel Xeon).", "Together these used 1.9 vCPU-minutes."]}}